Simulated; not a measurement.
{"material": "amorphous SiO₂/largely crystalline HfO₂ with an oxide layer of 75% Mo and 25% V", "family": "dipole layers between amorphous silica and largely crystalline hafnia", "design": {"dopant": "V", "codopant": "Mo", "share": 75}, "added_cations_1e14_per_cm2": {"Mo": 5.44, "V": 1.81}, "method": "Learned potentials made this structure. NEP89 quenched the two films, and PET-MAD relaxed them, and then, with every mass set to 25 u, melted the middle of the stack at 5000 K, held it at 3200 K for 4.5 ps, cooled it to 1400 K in 9 ps and then to 100 K, and relaxed it. r²SCAN at 500 eV (PAW, Γ point, dipole correction) then relaxed it for up to 12 steps, towards 0.12 eV/Å. Atoms tagged 0 stayed where the potentials put them, and those tagged 2 moved as one body. The undoped stacks' and crystalline oxides' values were calculated beforehand in the DFT code, with the same PAW files. A threshold shift is the vacuum step of a blank, which is the same stack with a layer of HfO₂, less this stack's.", "check_against_measurements": "This method missed its check: for six elements, differences between mean shifts were 0.32 V off, where 0.25 was allowed and predicting no change gives 0.44. That supports a large change's direction, and not its size. The other quantities are unchecked. No measured shift was compared for Mo. No measured shift was compared for V.", "limits": "There is no silicon channel, gate metal or fixed charge, and the layer was put at the interface by hand. The potentials have no explicit long-range electrostatics. PET-MAD's energies favour large dipoles more than r²SCAN's do, so it probably exaggerates differences between layers. The slab's free faces can set its gap. The melt's height is fixed by an assumed volume for each oxide, which the added thickness mostly repeats.", "note": "This is one small glass. Its step scatters from glass to glass by 0.6 to 1.2 V, depending on the layer, so only the mean of many is a prediction. A state's shares are as the DFT code divides it among the atoms, and another division would give other shares.", "zero_of_the_shifts": "The blank only adds HfO₂ to HfO₂, which should shift nothing, yet its vacuum step lies 0.26 ± 0.05 V from that of the stack with no layer, for an unknown cause. So the zero of these shifts is unsure by about that much, and those from the blank were mostly more negative than the measured ones. This layer's mean shift is negative from the blank and positive from the stack with no layer, so the calculation doesn't show which way it moves a threshold.", "threshold_shift_of_all_cells_V": {"mean": -0.216, "standard_error": 0.086, "cells": 121, "mean_from_the_stack_with_no_layer": 0.033}, "r2SCAN": {"vacuum_step_hafnia_less_silica_eV": -0.332, "slab_gap_eV": 1.679, "highest_filled_state_shares": {"O": 0.95, "Si": 0.0, "Hf": 0.05, "Mo": 0.0, "V": 0.0}, "lowest_empty_state_shares": {"O": 0.37, "Si": 0.0, "Hf": 0.01, "Mo": 0.53, "V": 0.08}, "threshold_shift_V": -1.329, "largest_force_left_eV_per_angstrom": 0.107, "dopants": {"Mo": {"effective_coordination_number": 3.98, "oxygen_bond_angstrom": 1.783, "share_of_its_oxygens_on_Si": 0.12, "share_of_its_oxygens_on_Hf": 0.58}, "V": {"effective_coordination_number": 3.59, "oxygen_bond_angstrom": 1.699, "share_of_its_oxygens_on_Si": 0.5, "share_of_its_oxygens_on_Hf": 0.12}}, "Si_O_Si_bridges": 44, "oxygens_on_one_Si": 8, "O_O_bonds": 0}, "structure_from_the_learned_potentials": {"cell_angstrom": [10.5, 10.5, 31.0], "elements": "O O O O O O Si O O O O Si O Si O O O O O O Si Si O O O Si O O Si Si O O Si O O O Si Si O O O Si O Si O Si O O O O O Si Si Si O O Si Si O Si O Si O Si O O O Si O O O Si O Hf Hf O O Hf O Hf Hf O O Hf O O Hf O O O O O Hf Hf Hf O O O O O O Hf O Hf O O O Hf O Hf O Hf Hf Hf O O Hf O O O O O O Hf O O O O O O O O Hf O O O Hf Hf O O Hf Hf O O O Mo O O O O O O V O O Mo Mo Mo O O O O Mo O O O O Mo O O V O O O O", "tags": "0111001010010010101010111001010000101100101101000110011100100100110111011222112211222222211111112221222212221112211111212111122211211221212221111111111111111111111111111111111", "positions_angstrom": [[5.513, 0.102, 5.759], [9.389, 0.563, 9.806], [8.212, 6.238, 12.183], [6.775, 6.854, 10.073], [1.048, 9.253, 6.522], [4.401, 6.578, 8.647], [4.343, 3.692, 9.859], [0.268, 1.223, 5.717], [4.407, 0.582, 12.337], [9.171, 1.807, 7.704], [7.974, 6.078, 5.589], [7.681, 0.968, 15.976], [6.774, 4.021, 6.568], [9.333, 6.546, 8.331], [6.821, 1.797, 12.259], [2.059, 8.61, 8.836], [8.259, 8.809, 11.099], [5.366, 3.629, 8.649], [9.373, 6.673, 9.926], [2.837, 3.448, 9.209], [5.383, 7.502, 9.549], [8.251, 4.642, 6.368], [4.449, 4.983, 10.83], [5.796, 5.46, 16.126], [1.987, 8.064, 18.359], [6.03, 10.327, 8.773], [4.247, 4.987, 6.605], [6.201, 0.236, 10.315], [10.263, 1.562, 8.856], [1.65, 8.62, 10.433], [8.074, 7.434, 7.776], [4.642, 2.486, 6.35], [9.298, 1.867, 6.084], [9.106, 3.44, 5.646], [9.156, 0.51, 12.346], [2.879, 0.58, 6.258], [5.57, 1.254, 11.43], [1.552, 5.844, 11.947], [4.71, 0.629, 8.232], [7.489, 8.835, 5.662], [2.063, 0.475, 13.542], [4.408, 0.924, 6.642], [1.555, 7.051, 10.866], [2.797, 0.484, 12.075], [7.22, 0.104, 7.719], [8.284, 1.765, 12.936], [5.75, 8.758, 8.536], [9.016, 5.047, 7.757], [2.831, 7.26, 6.702], [2.144, 1.735, 11.225], [2.665, 9.598, 11.236], [1.318, 0.357, 6.638], [1.547, 7.996, 7.428], [1.725, 3.062, 10.368], [0.24, 9.239, 10.907], [1.6, 4.37, 11.296], [7.268, 7.373, 6.343], [4.265, 6.544, 7.025], [2.979, 6.142, 12.702], [5.257, 3.793, 7.037], [1.049, 0.831, 8.175], [4.389, 6.22, 11.86], [5.643, 7.14, 6.383], [7.098, 10.354, 6.107], [4.79, 2.48, 10.787], [4.572, 7.587, 10.982], [0.276, 7.023, 7.711], [9.357, 10.039, 11.05], [0.303, 5.761, 12.97], [0.286, 2.838, 9.675], [8.124, 0.929, 5.445], [8.146, 7.19, 10.869], [9.167, 10.051, 21.833], [0.439, 1.863, 25.124], [0.44, 7.118, 25.122], [5.692, 3.016, 25.546], [2.488, 7.081, 21.413], [0.643, 5.732, 21.342], [9.193, 8.268, 25.547], [9.19, 9.703, 24.018], [0.253, 1.077, 21.252], [7.323, 9.962, 19.905], [2.184, 8.266, 25.548], [7.439, 7.12, 25.127], [7.439, 0.614, 23.538], [3.939, 0.614, 23.535], [2.19, 4.452, 24.025], [5.69, 8.267, 25.555], [9.19, 5.826, 25.496], [5.641, 7.847, 15.168], [0.471, 3.566, 20.749], [0.432, 10.001, 19.925], [5.769, 8.502, 20.29], [9.081, 3.537, 19.892], [9.161, 8.913, 20.119], [3.906, 9.456, 20.09], [7.443, 3.34, 23.731], [3.939, 5.865, 23.54], [0.442, 5.857, 23.543], [5.422, 6.119, 13.126], [0.441, 3.331, 23.733], [3.939, 7.116, 25.127], [5.686, 0.576, 25.492], [2.188, 9.701, 24.017], [3.752, 8.977, 16.518], [0.439, 8.581, 23.724], [2.192, 5.824, 25.497], [5.691, 4.456, 24.021], [5.734, 4.65, 21.943], [3.949, 0.612, 21.412], [2.326, 4.618, 21.973], [5.689, 9.704, 24.023], [9.193, 4.454, 24.024], [7.254, 5.87, 21.47], [9.914, 5.612, 19.506], [8.917, 2.117, 21.514], [0.029, 2.065, 17.449], [5.508, 1.802, 21.336], [2.187, 3.013, 25.553], [4.747, 1.225, 18.602], [3.94, 3.339, 23.736], [5.591, 7.204, 21.797], [4.945, 6.497, 19.541], [4.055, 5.726, 21.359], [9.576, 3.744, 17.857], [9.188, 0.573, 25.491], [3.94, 8.588, 23.738], [0.439, 0.607, 23.539], [1.932, 2.81, 18.298], [0.061, 7.653, 20.924], [7.438, 5.866, 23.543], [6.055, 7.995, 17.839], [6.286, 5.815, 18.21], [9.19, 3.015, 25.55], [5.688, 5.825, 25.495], [6.69, 10.168, 16.063], [7.44, 1.87, 25.12], [1.945, 8.679, 20.392], [7.439, 8.588, 23.736], [2.188, 0.571, 25.489], [3.938, 1.866, 25.121], [7.267, 0.898, 21.395], [2.123, 9.988, 21.932], [5.712, 9.851, 21.905], [9.11, 4.954, 21.809], [2.254, 7.821, 16.617], [1.9, 5.304, 19.587], [3.679, 1.693, 15.634], [9.625, 8.015, 18.237], [7.667, 7.469, 20.27], [10.071, 1.702, 19.351], [1.432, 0.451, 16.701], [9.168, 5.021, 13.091], [1.161, 8.568, 15.601], [4.102, 4.136, 14.499], [2.26, 3.558, 19.862], [4.661, 5.679, 14.816], [2.079, 1.282, 15.283], [8.022, 1.461, 14.49], [8.972, 3.246, 12.693], [0.984, 2.669, 15.466], [7.365, 4.855, 19.642], [5.956, 2.376, 18.297], [9.036, 0.89, 16.797], [7.329, 2.203, 19.449], [2.28, 1.804, 20.918], [0.705, 6.243, 16.821], [9.76, 6.29, 17.852], [6.706, 2.122, 16.657], [5.298, 3.999, 18.071], [5.554, 8.847, 16.42], [8.728, 5.152, 14.583], [3.214, 6.478, 15.677], [3.97, 3.837, 20.179], [8.127, 6.038, 17.205]]}, "structure_after_r2SCAN": {"cell_angstrom": [10.5, 10.5, 31.0], "elements": "O O O O O O Si O O O O Si O Si O O O O O O Si Si O O O Si O O Si Si O O Si O O O Si Si O O O Si O Si O Si O O O O O Si Si Si O O Si Si O Si O Si O Si O O O Si O O O Si O Hf Hf O O Hf O Hf Hf O O Hf O O Hf O O O O O Hf Hf Hf O O O O O O Hf O Hf O O O Hf O Hf O Hf Hf Hf O O Hf O O O O O O Hf O O O O O O O O Hf O O O Hf Hf O O Hf Hf O O O Mo O O O O O O V O O Mo Mo Mo O O O O Mo O O O O Mo O O V O O O O", "tags": "0111001010010010101010111001010000101100101101000110011100100100110111011222112211222222211111112221222212221112211111212111122211211221212221111111111111111111111111111111111", "positions_angstrom": [[5.513, 0.102, 5.759], [9.404, 0.529, 9.772], [8.217, 6.255, 12.183], [6.766, 6.84, 10.066], [1.048, 9.253, 6.522], [4.401, 6.578, 8.647], [4.35, 3.691, 9.867], [0.268, 1.223, 5.717], [4.45, 0.527, 12.263], [9.171, 1.807, 7.704], [7.974, 6.078, 5.589], [8.151, 1.172, 15.914], [6.774, 4.021, 6.568], [9.333, 6.546, 8.331], [6.849, 1.752, 12.324], [2.059, 8.61, 8.836], [8.248, 8.804, 11.074], [5.366, 3.629, 8.649], [9.362, 6.655, 9.923], [2.837, 3.448, 9.209], [5.38, 7.503, 9.549], [8.251, 4.642, 6.368], [4.47, 4.996, 10.813], [6.382, 5.607, 16.022], [2.52, 8.365, 18.229], [6.03, 10.327, 8.773], [4.247, 4.987, 6.605], [6.262, 0.274, 10.292], [10.263, 1.562, 8.856], [1.649, 8.583, 10.43], [8.074, 7.434, 7.776], [4.642, 2.486, 6.35], [9.298, 1.867, 6.084], [9.106, 3.44, 5.646], [9.189, 0.511, 12.295], [2.879, 0.58, 6.258], [5.62, 1.26, 11.43], [1.599, 5.814, 11.933], [4.71, 0.629, 8.232], [7.489, 8.835, 5.662], [2.156, 0.496, 13.509], [4.408, 0.924, 6.642], [1.572, 7.009, 10.836], [2.838, 0.455, 12.034], [7.22, 0.104, 7.719], [8.38, 1.824, 12.838], [5.75, 8.758, 8.536], [9.016, 5.047, 7.757], [2.831, 7.26, 6.702], [2.18, 1.691, 11.172], [2.654, 9.556, 11.238], [1.318, 0.357, 6.638], [1.547, 7.996, 7.428], [1.739, 3.036, 10.366], [0.227, 9.181, 10.887], [1.635, 4.326, 11.314], [7.268, 7.373, 6.343], [4.265, 6.544, 7.025], [3.014, 6.118, 12.683], [5.257, 3.793, 7.037], [1.049, 0.831, 8.175], [4.412, 6.233, 11.85], [5.643, 7.14, 6.383], [7.098, 10.354, 6.107], [4.848, 2.509, 10.812], [4.562, 7.608, 10.967], [0.276, 7.023, 7.711], [9.366, 10.014, 11.023], [0.328, 5.747, 12.932], [0.291, 2.826, 9.683], [8.124, 0.929, 5.445], [8.134, 7.187, 10.86], [9.721, 10.276, 21.699], [0.998, 2.119, 24.996], [0.998, 7.374, 24.995], [6.251, 3.272, 25.418], [3.036, 7.334, 21.291], [1.213, 6.005, 21.233], [9.752, 8.524, 25.419], [9.749, 9.959, 23.891], [0.837, 1.289, 21.149], [7.888, 10.223, 19.759], [2.743, 8.522, 25.421], [7.998, 7.376, 25.0], [7.998, 0.87, 23.41], [4.498, 0.87, 23.408], [2.748, 4.708, 23.898], [6.249, 8.523, 25.427], [9.749, 6.082, 25.368], [6.244, 7.944, 14.999], [1.042, 3.872, 20.631], [0.985, 10.254, 19.783], [6.336, 8.758, 20.186], [9.651, 3.808, 19.833], [9.721, 9.156, 19.969], [4.463, 9.682, 19.978], [8.002, 3.596, 23.603], [4.498, 6.121, 23.413], [1.001, 6.113, 23.415], [5.533, 6.194, 13.027], [1.0, 3.587, 23.606], [4.498, 7.372, 24.999], [6.245, 0.832, 25.365], [2.747, 9.957, 23.89], [4.338, 9.068, 16.372], [0.998, 8.837, 23.596], [2.751, 6.08, 25.369], [6.25, 4.712, 23.894], [6.295, 4.916, 21.808], [4.526, 0.895, 21.263], [2.895, 4.872, 21.839], [6.248, 9.96, 23.896], [9.752, 4.71, 23.897], [7.806, 6.135, 21.361], [10.473, 5.877, 19.436], [9.508, 2.355, 21.415], [0.564, 2.353, 17.366], [6.099, 2.067, 21.3], [2.746, 3.269, 25.426], [5.191, 1.505, 18.736], [4.499, 3.595, 23.609], [6.142, 7.468, 21.682], [5.537, 6.735, 19.417], [4.612, 5.978, 21.235], [10.179, 4.082, 17.759], [9.747, 0.829, 25.363], [4.499, 8.844, 23.61], [0.998, 0.863, 23.412], [2.488, 3.076, 18.17], [0.623, 7.92, 20.802], [7.997, 6.122, 23.415], [6.648, 8.167, 17.656], [6.87, 6.032, 18.092], [9.749, 3.271, 25.423], [6.246, 6.081, 25.368], [7.28, 10.293, 15.916], [7.999, 2.126, 24.992], [2.508, 8.938, 20.282], [7.998, 8.844, 23.609], [2.747, 0.827, 25.362], [4.497, 2.122, 24.994], [7.852, 1.138, 21.295], [2.669, 10.264, 21.796], [6.281, 10.11, 21.766], [9.652, 5.191, 21.694], [2.762, 7.998, 16.523], [2.479, 5.577, 19.441], [4.121, 1.598, 15.37], [10.203, 8.156, 18.132], [8.225, 7.729, 20.159], [10.635, 1.986, 19.245], [1.872, 0.654, 16.717], [9.207, 4.994, 12.972], [1.744, 8.834, 15.492], [4.57, 4.168, 14.606], [2.814, 3.827, 19.742], [5.123, 5.733, 14.819], [2.464, 1.336, 15.203], [8.371, 1.746, 14.429], [9.015, 3.29, 12.386], [1.541, 2.84, 15.367], [7.94, 5.108, 19.53], [6.442, 2.589, 18.305], [9.544, 1.208, 16.675], [7.873, 2.472, 19.375], [2.831, 2.066, 20.79], [1.316, 6.488, 16.702], [10.338, 6.431, 17.74], [7.098, 2.21, 16.655], [5.868, 4.224, 18.0], [6.134, 8.969, 16.228], [8.764, 4.974, 14.468], [3.736, 6.595, 15.62], [4.526, 4.082, 20.07], [8.71, 6.245, 17.065]]}, "run_times": ["melt and quench of 2 cells with the learned potential PET-MAD, 64 runs (175 atoms): 3,344 to 6,126 s each on 4 vCPUs (AMD EPYC, Intel Xeon).", "r²SCAN relaxation, 128 runs (175 atoms): 108 to 1,922 s each on 16 vCPUs (AMD EPYC, Intel Xeon).", "HSE06 single point, 3 runs (175 atoms): 608 to 1,364 s each on 16 vCPUs (AMD EPYC, Intel Xeon)."]}